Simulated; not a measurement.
{"formula": "Tl2AgRhF6", "space_group": "Fm-3m", "property": "spin–orbit splittings at the band edges", "method": {"name": "r²SCAN with spin–orbit coupling", "program": "dft", "known_error": "In our tests on 11 semiconductors with no atom heavier than tellurium, r²SCAN's split-off energies were typically 5% under the measured ones (in Carrier and Wei, arXiv:cond-mat/0403409), while its gaps are usually too narrow, and its spin splittings have had only one test against measurement (Sakano et al., arXiv:1205.3005)."}, "notes": ["The bands, and so the gap, were made self-consistent with spin–orbit coupling, with no atom moved.", "The crystal has an inversion, which with time reversal keeps every level twofold, so no band's spins are split.", "The remaining notes are on the crystal's structure and ground state.", "r²SCAN puts Cu's and Ag's filled d levels too high, so such a compound's gap is typically 1 to 2 eV too narrow, and can close.", "With spin–orbit coupling a gap in r²SCAN is usually too narrow, so it needn't be nearer the real one than the gap without."], "values": {"r²SCAN_gap_without_the_coupling_eV": 1.62, "r²SCAN_gap_with_the_coupling_eV": 1.5, "valence_top_at": "X", "conduction_bottom_at": "X", "valence_split_off_energy_eV": 0.23, "valence_spin_splitting_meV": 0, "valence_spin_splitting_coefficient_α_eV_Å": 0, "conduction_spin_splitting_meV": 0, "conduction_spin_splitting_coefficient_α_eV_Å": 0}, "structure": {"cell": {"a": 8.672}, "sites": [["Tl", "8c", 0.25, 0.25, 0.25], ["Ag", "4a", 0, 0, 0], ["Rh", "4b", 0.5, 0.5, 0.5], ["F", "24e", 0.2704, 0, 0]], "relaxed_in": "r²SCAN", "starting_structure": "a calculated one from the Alexandria database"}, "ground_state": {"method": "r²SCAN", "program": "dft", "energy_above_hull_meV_per_atom": 0, "magnetic_order": "none"}, "notes_on_the_results": {"notes": ["Without the coupling, the valence edge at X has three levels within 92 meV. With it, the second pair of levels there lies 206 meV lower than the first, and the third 275 meV lower. That fits one threefold level which the crystal field has split, with a split-off energy of 227 meV, though the levels' orbitals weren't examined. The coupling has the reverse of its sign in p orbitals, so papers often give this energy a minus sign.", "Without the coupling, the conduction edge isn't a threefold level that lies clear of the other bands, so it gets no split-off energy."]}, "run_times": {"this_property": ["r²SCAN+SOC single point with band energies (10 atoms, 4×4×4 k-mesh, with a search for the band edges over many further k-points): 4 s on 16 vCPUs (Intel Xeon)."]}}